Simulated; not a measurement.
{"formula": "CdO", "space_group": "Fm-3m", "property": "sound speeds, the Debye temperature, and rough estimates of the thermal conductivity", "method": {"name": "Christoffel's equation for sound, starting from the crystal as relaxed in vdW-DF-cx", "program": "VASP 6.6.1", "run_in": "vdW-DF-cx", "by_quantity": ["Debye temperature, longitudinal speed of sound, transverse speed of sound: vdW-DF-cx, from the elastic constants"], "in_general": "The elastic constants, from strained cells in the ground state's own method, give the speeds and the Debye temperature. Cahill's model gives the conductivity of a glass, and Slack's formula a rough one for the crystal, with no scattering calculated and the anharmonicity guessed from Poisson's ratio. In our test on 51 measured crystals, with r²SCAN's elastic constants, Slack's was typically off by a factor of 2.6, either way. The ground state's own program gives the stresses. Our own scripts fit the elastic constants to them, and apply the published formulas."}, "values": {"longitudinal_sound_speed_of_a_polycrystal_in_km/s": 5.05, "shear_sound_speed_of_a_polycrystal_in_km/s": 2.45, "Debye_mean_of_the_sound_speeds_in_km/s": 2.76, "highest_sound_speed_in_any_direction_in_km/s": 5.15, "lowest_sound_speed_in_any_direction_in_km/s": 2.36, "acoustic_impedance_of_a_polycrystal_in_MRayl": 41.6, "Debye_temperature_from_the_elastic_constants_in_K": 349, "least_lattice_thermal_conductivity_at_300_K_by_Cahill's_model_in_W/(m_K)": 0.9, "lattice_thermal_conductivity_at_300_K_by_Slack's_formula_in_W/(m_K)": null}, "structure": {"cell": {"a": 4.698}, "sites": [["Cd", "4a", 0, 0, 0], ["O", "4b", 0.5, 0.5, 0.5]], "relaxed_in": "vdW-DF-cx", "starting_structure": "a measured one from the Crystallography Open Database"}, "notes_on_the_results": {"notes": ["Sound, from the elastic constants by VASP's vdW-DF-cx: in a polycrystal 5.05 km/s lengthwise and 2.45 in shear, from a bulk modulus of 144 GPa, a shear modulus of 49.5 GPa and a density of 8.23 g/cm³. Its acoustic impedance is 41.6 MRayl.", "The three waves' speeds in km/s are 5.15, 2.36 and 2.36 along a. Over all directions they range from 2.36 to 5.15.", "Debye temperature: 349 K, from a mean speed of 2.76 km/s, which is over the single crystal's directions and weights the slowest waves most.", "Cahill's model gives 0.90 W/(m K) at 300 K for the conductivity that its lattice would have as a glass, which is roughly the least that it could have.", "In vdW-DF-cx it is a metal, whose electrons carry and scatter heat, so Slack's estimate is left out."]}, "run_times": {"this_calculation": ["The learned potential PET-OMat, finite-difference Hessian to precondition DFT's relaxation, 2 runs (2 atoms): 1 s each on 4 vCPUs (AMD EPYC).", "VASP, vdW-DF-cx relaxation in a fixed cell for the elastic constants, 2 runs (2 atoms, 25×25×25 k-mesh, 1 step): 88 to 97 s each on 16 vCPUs (AMD EPYC).", "Together these used 49 vCPU-minutes."]}}